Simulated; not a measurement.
{"film": "amorphous In–Ga oxide (In:Ga = 1:2)", "defect": "an oxygen vacancy", "series": "Oxygen vacancies in amorphous In–Ga oxide (In:Ga = 1:2), from site to site", "method": "Plane-wave PAW DFT in our DFT code, at the one k-point (¼, ¼, ¼) and at the film's own fixed lattice. r²SCAN found the structures, with the middle of a smooth cutoff at 330 eV in the searches and then at 540 eV. HSE06, DD-PBE0 and HISS are single points at those structures, at 510 eV. DD-PBE0 has 1/ε∞ = 0.284 of exact exchange, by the film's calculated ε∞, and HISS is a double range-separated hybrid. An even number of electrons was relaxed without spin, and then tested for a lower magnetic state in r²SCAN, but in the hybrids only at saddles with a narrow gap. \"HSE06, relaxed\" is no single point, but has each structure converged again in HSE06. At each charge DFT relaxed starting structures about the site, and for a full shell that stayed there a learned potential proposed more. The lowest form at the site was taken, which needn't be the lowest in the cell. Where hops were searched, it then settled, step by step, into any lower minimum that it reaches with its electrons kept, either over less than 0.2 eV or, if that minimum is no hop away, by a way no higher than its lowest hop. Values are for the settled form unless they say otherwise. A vacancy lies at that O site of the perfect film which is left over when all O are matched to those by the least movement, so it can move while trapped electrons stay on some of the same metals. An ionised one often settles at another site, and its main level then includes that move. Annealing, which wasn't done, would let an ionised one find lower sites and the glass close up further about it, and so raise its levels. A formation energy has the Fermi level at the conduction edge, counts O from ½O₂ and H from ½H₂ at rest, and has Kumagai and Oba's correction for a charge's images. A level (q/q′) is the Fermi level at which those charges tie. Levels are counted from the same method's conduction edge in the perfect cell, with its atoms at rest, so a negative one is in the gap and a positive one in the band. That edge is at Γ, from a 2×2×2 mesh. Electrons that spread over more than a quarter of the atoms are the band's, and give no value. Atoms' shares and charges, lengths and harmonic wavenumbers are r²SCAN's. A free energy adds the ideal gas and three modes for each atom that comes or goes, and no other change in the film's vibrations or edges. To see whether the glass itself had relaxed, each full shell's form was undone, with any missing O put back in the best of up to 25 holes. A form one hop away wasn't, and may include such a gain. It's the end of one of the lowest few hops, and others may end lower. In, Ga and Zn count as bonded to O within 2.65, 2.35 and 2.5 Å, and to H within 2.45, 2.2 and 2.25. A bond to O is broken or made if it passes that by 0.15 Å on both sides. Coordinates are in Å from the O, the vacant site, the H or the middle of two H.", "film's_making": "The film is modelled by 8 cubic, periodic and stoichiometric cells of 180 atoms, with no surface and no hydrogen of their own. A learned potential cooled each from a melt, at 10 K/ps from 1,900 to 700 K, at no pressure. r²SCAN relaxed the cells to zero pressure, though a cube keeps a shear stress of about 1 GPa, and aged them: it put a vacancy (neutral, and +2) or a proton at each O, or a hydride beside each metal atom, relaxed, undid that and relaxed again, and kept any form that was over 0.04 eV lower with no O–O or metal–metal bond. A wider search can still find lower ones. A sputtered or ALD film isn't made so, and its structure may differ.", "known_errors": "At 34 sites r²SCAN's search was repeated with twice the effort and another seed. Of their 60 forms, 49 kept their energy within 0.05 eV. Seven came out lower, by up to 0.4 eV (about 30% of r²SCAN's gap), and four higher, by up to 0.75. Forms in five compositions were relaxed again in cells eight times as large, in r²SCAN at the lower cutoff and with no new search. Some bare vacancies then gave their electrons to the band, and fell by 0.4 to 1.5 eV (30% of r²SCAN's gap or more), so the small cell can hold forms that a film wouldn't. They were all three neutral ones whose filled level lay within 0.3 eV of the conduction edge, three of 13 from there to 0.7, and seven of nine at +1 within 0.6, but none of 13 deeper forms. With electrons kept at the defect, 39 levels moved by 0.05 eV (root mean square; 4% of that gap), and 81 formation energies by 0.06, but 20 others, in which more than five atoms move over 0.5 Å, by 0.18 (15%). At the same structures, 16 r²SCAN levels differed in VASP by 0.04 eV, and 40 formation energies by 0.07 (root mean squares; 3 and 5% of the gap). From each method's conduction edge, 29 levels lay on average 0.57 eV higher in r²SCAN than in the RPA with G₀W₀'s edge, and 0.40 higher in HSE06 (19 and 14% of G₀W₀'s gap). DD-PBE0's and HISS's differed from the RPA's by 2 and 5% of it (root mean squares), though their gaps are 17% wider. Where the ionised vacancy barely stays at its site, how far it settles depends on the search. ", "lab_check": "We found no measured thermodynamic level or formation energy of this defect in an amorphous film, so those and their trends with composition are unchecked. In crystalline ZnO, each method makes the vacancy deep, with no stable +1 charge, as is observed. Its filled level's depth there was 32% (1.0 eV) less than its absorption peak's energy in HSE06, which misses our bar of 0.8 eV, and 9 to 11% less in DD-PBE0 and HISS. With no bar set, 53 neutral vacancies' filled levels in amorphous InGaZnO₄ were compared with the mean optical depths of states in two sorts of transistor, which were put down to vacancies only by comparison with DFT. On average HSE06's were 17 and 31% too shallow, DD-PBE0's 36 and 13% too deep, and HISS's within 15%. HSE06's gap of amorphous InGaZnO₄ is 21% under measured ones, and DD-PBE0's and HISS's are 8 to 9% over.", "cell": {"atoms": "In24 Ga48 O108", "side_Å": 13.04, "film's_density_g/cm³": 5.82}, "site": "cell 5, site 87 (In2Ga2), an O that was chosen at random, apart from its cell's others", "that_O_in_the_perfect_film": {"its_metals_(and_how_many_O_each_has)": "Ga at 1.85 Å (4 O), In at 2.12 Å (5 O), In at 2.19 Å (6 O), Ga at 2.21 Å (5 O)", "Bader_charge_e": -1.31, "electron's_potential_energy_over_the_mean_at_O_eV": -0.64, "atoms_within_3.5_Å_xyz": "O 0.00 0.00 0.00; Ga -1.31 1.03 0.81; In -0.47 -1.30 -1.62; In 1.56 -1.03 1.15; Ga 1.59 0.93 -1.22; O 0.28 0.38 -2.60; O 2.66 0.62 0.29; O 1.88 -1.89 -0.79; O -0.30 1.90 2.07; O -2.91 0.07 0.67; O -2.19 2.39 -0.07; O 0.23 -2.65 1.91; O 1.01 -0.32 3.16; O -2.42 -1.94 -1.27; O 1.30 2.72 -1.57"}, "cell's_gap_eV": {"r²SCAN": 1.83, "HSE06": 2.89, "DD-PBE0": 3.92, "HISS": 3.87, "HSE06, relaxed": 2.94}, "calculated_static_permittivity_in_the_correction": 12.8, "charges": [{"charge": "+2", "starting_structures": "25, of which 12 went to another place or bonding", "has_settled_at_another_O_site": {"its_metals_(and_how_many_O_each_has)": "Ga at 1.95 Å (5 O), In at 2.14 Å (5 O), In at 2.23 Å (6 O)", "Bader_charge_e": -1.31, "electron's_potential_energy_over_the_mean_at_O_eV": 0.82}, "from_the_chosen_site_Å": 5.15, "film's_change": {"furthest_move": "O by 2.66 Å", "move_over_0.5_Å": "4 O and 3 In", "bonds_broken": "5 In–O and 3 Ga–O", "bonds_made": "5 In–O and 3 Ga–O"}, "atoms_within_3.5_Å_xyz": "O -0.15 -0.68 -1.92; Ga 0.24 -2.06 -0.79; O -0.69 1.95 -0.85; O -0.79 -2.22 0.75; In -2.14 -0.63 1.11; Ga -1.47 0.64 -1.96; O 1.87 -2.11 0.15; In 1.85 1.80 1.36; O -2.75 -0.41 -0.90; O 1.75 0.02 2.47; O 2.44 1.97 -0.56; O 0.11 2.49 2.13; O -1.32 -0.35 3.00; O -2.77 1.48 1.54", "formation_energy_eV": {"r²SCAN": 2.35, "HSE06": 2.64, "DD-PBE0": 3.56, "HISS": 3.66, "HSE06, relaxed": 2.66}, "of_which_the_images'_correction_in_r²SCAN_eV": 0.37, "formation_energy_at_the_chosen_site,_before_it_settles_eV": {"r²SCAN": 4.32, "HSE06": 4.61, "DD-PBE0": 5.57, "HISS": 5.85, "HSE06, relaxed": 4.69}}, {"charge": "+1", "starting_structures": "3, of which 1 gave electrons to the conduction band", "trapped_electrons": {"of_the_highest_filled_level": "Ga with 3 O has 29% (and gains 0.55 e), In with 4 O has 8% (and gains 0.14 e)", "closest_of_those_metals": "Ga–In at 3.35 Å, against 3.46 in the perfect film"}, "film's_change": {"furthest_move": "O by 0.45 Å", "bonds_broken": "1 In–O"}, "trapped_electrons'_Kohn–Sham_level_eV": {"r²SCAN": -1.33, "HSE06": -1.97, "DD-PBE0": -2.92, "HISS": -2.65, "HSE06, relaxed": -1.92}, "formation_energy_eV": {"r²SCAN": 4.91, "HSE06": 4.98, "DD-PBE0": 5.5, "HISS": 5.82, "HSE06, relaxed": 5.01}, "of_which_the_images'_correction_in_r²SCAN_eV": 0.12}, {"charge": "0", "starting_structures": "31, of which 3 gave electrons to the conduction band", "trapped_electrons": {"of_the_highest_filled_level": "Ga with 3 O has 20% (and gains 0.72 e), In with 4 O has 12% (and gains 0.43 e)", "closest_of_those_metals": "Ga–In at 2.82 Å, against 3.46 in the perfect film"}, "film's_change": {"furthest_move": "Ga by 0.38 Å"}, "atoms_within_3.5_Å_xyz": "Ga -1.14 0.79 0.57; In -0.42 -1.20 -1.30; In 1.56 -1.02 1.17; O 0.39 0.44 -2.40; Ga 1.85 1.12 -1.35; O 2.52 0.71 0.29; O -0.31 1.76 1.95; O 1.88 -1.84 -0.76; O -2.94 0.12 0.72; O -1.99 2.28 -0.21; O 0.23 -2.66 1.90; O 1.00 -0.35 3.16; O -2.45 -1.91 -1.23", "trapped_electrons'_Kohn–Sham_level_eV": {"r²SCAN": -1.42, "HSE06": -2.1, "DD-PBE0": -3.04, "HISS": -2.75, "HSE06, relaxed": -2.13}, "formation_energy_eV": {"r²SCAN": 3.95, "HSE06": 3.76, "DD-PBE0": 3.85, "HISS": 4.24, "HSE06, relaxed": 3.76}, "a_lower_form_one_hop_away": {"hop": "the vacancy moves", "barrier_in_r²SCAN_eV": 1.13, "formation_energy_eV": {"r²SCAN": 3.88, "HSE06": 3.65, "DD-PBE0": 3.74, "HISS": 4.16, "HSE06, relaxed": 3.65}}}], "level_(+2/0)_from_the_conduction_edge_eV": {"r²SCAN": 0.8, "HSE06": 0.56, "DD-PBE0": 0.14, "HISS": 0.29, "HSE06, relaxed": 0.55}, "that_level_with_the_lower_forms_one_hop_away_eV": {"r²SCAN": 0.77, "HSE06": 0.51, "DD-PBE0": 0.09, "HISS": 0.25, "HSE06, relaxed": 0.5}, "stable_charge_at_the_conduction_edge,_before_any_hop": {"r²SCAN": "+2", "HSE06": "+2", "DD-PBE0": "+2", "HISS": "+2", "HSE06, relaxed": "+2"}, "those_methods_agree_on_it": true, "levels_with_every_charge_at_the_chosen_site_eV": {"(+2/0)": {"r²SCAN": -0.19, "HSE06": -0.42, "DD-PBE0": -0.86, "HISS": -0.8, "HSE06, relaxed": -0.46}, "(+2/+1)": {"r²SCAN": 0.58, "HSE06": 0.37, "DD-PBE0": -0.07, "HISS": -0.03, "HSE06, relaxed": 0.33}, "(+1/0)": {"r²SCAN": -0.96, "HSE06": -1.22, "DD-PBE0": -1.65, "HISS": -1.58, "HSE06, relaxed": -1.26}}, "correlation_energy_U_there,_the_second_electron's_level_less_the_first's_eV": {"r²SCAN": -1.54, "HSE06": -1.6, "DD-PBE0": -1.58, "HISS": -1.55, "HSE06, relaxed": -1.58}, "notes": ["At charge +2, a plain relaxation, as the O left it, took the vacancy to another site, and lower than its form at the chosen site settled, so it settled from there instead."], "note_on_the_runs": "A run of rough relaxations has up to four, with the time of all and the steps of the longest.", "run_times": ["rough r²SCAN relaxations of a search, in our DFT code, 48 runs (179 to 180 atoms): 89 to 4,143 s each on 4 vCPUs (AMD EPYC, Intel Xeon).", "relaxations with a learned potential, and not DFT, 2 runs (179 atoms): 6 to 7 s each on one shared H100.", "r²SCAN relaxation and single point, in our DFT code, 5 runs (179 to 180 atoms): 172 to 809 s each on 8 vCPUs (AMD EPYC, Intel Xeon).", "single points in HSE06, DD-PBE0, HISS, with the search for lower states, in our DFT code, 5 runs (179 to 180 atoms): 45 to 161 s each on one H100.", "HSE06 relaxation and single point, in our DFT code, 5 runs (179 to 180 atoms): 22 to 66 s each on one H100.", "the molecule O₂ in each method, in our DFT code (2 atoms): 44 s on one H200.", "r²SCAN force constants by finite differences, in our DFT code (180 atoms): 272 s on 8 vCPUs (AMD EPYC).", "single points in r²SCAN, HSE06, DD-PBE0, HISS, with the search for lower states, in our DFT code (180 atoms): 138 s on one H100.", "single points in HSE06, with the search for lower states, in our DFT code (180 atoms): 41 s on one H100."]}